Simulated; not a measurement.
{"material": "amorphous SiO₂/largely crystalline HfO₂ with an oxide layer of 75% Ba and 25% Mg", "family": "dipole layers between amorphous silica and largely crystalline hafnia", "design": {"dopant": "Ba", "codopant": "Mg", "share": 25}, "added_cations_1e14_per_cm2": {"Ba": 5.44, "Mg": 1.81}, "method": "Learned potentials made this structure. NEP89 quenched the two films, and PET-MAD relaxed them, and then, with every mass set to 25 u, melted the middle of the stack at 5000 K, held it at 3200 K for 4.5 ps, cooled it to 1400 K in 9 ps and then to 100 K, and relaxed it. r²SCAN at 500 eV (PAW, Γ point, dipole correction) then relaxed it for up to 12 steps, towards 0.12 eV/Å. Atoms tagged 0 stayed where the potentials put them, and those tagged 2 moved as one body. The undoped stacks' and crystalline oxides' values were calculated beforehand in the DFT code, with the same PAW files. A threshold shift is the vacuum step of a blank, which is the same stack with a layer of HfO₂, less this stack's.", "check_against_measurements": "This method missed its check: for six elements, differences between mean shifts were 0.32 V off, where 0.25 was allowed and predicting no change gives 0.44. That supports a large change's direction, and not its size. The other quantities are unchecked. No measured shift was compared for Ba.", "limits": "There is no silicon channel, gate metal or fixed charge, and the layer was put at the interface by hand. The potentials have no explicit long-range electrostatics. PET-MAD's energies favour large dipoles more than r²SCAN's do, so it probably exaggerates differences between layers. The slab's free faces can set its gap. The melt's height is fixed by an assumed volume for each oxide, which the added thickness mostly repeats.", "note": "This is one small glass. Its step scatters from glass to glass by 0.6 to 1.2 V, depending on the layer, so only the mean of many is a prediction. A state's shares are as the DFT code divides it among the atoms, and another division would give other shares.", "zero_of_the_shifts": "The blank only adds HfO₂ to HfO₂, which should shift nothing, yet its vacuum step lies 0.26 ± 0.05 V from that of the stack with no layer, for an unknown cause. So the zero of these shifts is unsure by about that much, and those from the blank were mostly more negative than the measured ones.", "threshold_shift_of_all_cells_V": {"mean": -1.314, "standard_error": 0.082, "cells": 126, "mean_from_the_stack_with_no_layer": -1.048}, "r2SCAN": {"vacuum_step_hafnia_less_silica_eV": -0.631, "slab_gap_eV": 4.301, "highest_filled_state_shares": {"O": 0.93, "Si": 0.04, "Hf": 0.01, "Ba": 0.02, "Mg": 0.0}, "lowest_empty_state_shares": {"O": 0.43, "Si": 0.02, "Hf": 0.53, "Ba": 0.01, "Mg": 0.0}, "threshold_shift_V": -0.345, "largest_force_left_eV_per_angstrom": 0.09, "dopants": {"Ba": {"effective_coordination_number": 5.2, "oxygen_bond_angstrom": 2.69, "share_of_its_oxygens_on_Si": 0.69, "share_of_its_oxygens_on_Hf": 0.52}, "Mg": {"effective_coordination_number": 4.34, "oxygen_bond_angstrom": 1.993, "share_of_its_oxygens_on_Si": 0.22, "share_of_its_oxygens_on_Hf": 0.89}}, "Si_O_Si_bridges": 40, "oxygens_on_one_Si": 17, "O_O_bonds": 0}, "structure_from_the_learned_potentials": {"cell_angstrom": [10.5, 10.5, 29.0], "elements": "O O O O O O Si O Si Si Si O O O O O Si Si Si O O O O O O Si Si Si O O O Si O O O O Si O O O O Si O O O O Si Si O O Si Si O O Si O O O O O Si Si Si Si O O O Si O O O Si O O Hf O O Hf O Hf O O O Hf O Hf O O O O Hf O Hf Hf Hf Hf O O O O O O Hf O O O Hf O Hf O O O O Hf O O Hf Hf O O O Hf O O Hf O Hf O O O Hf Hf O O O Hf Hf O O O O Hf O O O Ba Mg O Ba O Ba O Mg Ba Ba O O Ba O O", "tags": "1011100110110100010100100110001000010111100100001000111100111110010101012111221222212211122121112112112221111211222212122112211221112212211122211111111111111111", "positions_angstrom": [[8.06, 2.75, 9.501], [5.072, 6.774, 6.319], [5.419, 6.438, 9.958], [8.414, 2.917, 13.977], [1.078, 8.193, 11.828], [7.881, 7.636, 5.982], [1.552, 8.604, 6.324], [7.636, 7.588, 10.692], [4.051, 5.622, 9.696], [4.148, 9.952, 6.157], [7.18, 0.231, 11.533], [3.13, 6.702, 10.618], [2.979, 3.093, 6.226], [3.069, 3.896, 13.029], [3.766, 5.393, 8.049], [9.77, 1.144, 8.414], [4.413, 2.364, 6.458], [4.47, 9.591, 16.995], [8.202, 1.289, 8.817], [3.881, 4.185, 10.289], [1.189, 4.68, 7.808], [5.832, 3.13, 6.15], [0.856, 0.362, 12.369], [2.469, 7.542, 7.189], [9.342, 5.638, 5.261], [1.615, 6.813, 11.147], [4.168, 0.301, 11.611], [9.357, 4.074, 5.707], [6.7, 7.83, 8.173], [0.802, 9.751, 7.188], [0.831, 6.687, 9.754], [0.252, 5.694, 8.669], [4.373, 0.968, 5.609], [9.897, 6.681, 7.668], [2.63, 5.498, 5.726], [7.566, 5.385, 9.187], [3.447, 0.871, 8.611], [4.28, 8.85, 18.418], [0.905, 9.963, 9.842], [5.619, 10.139, 11.365], [8.127, 4.212, 11.602], [7.42, 2.819, 6.43], [1.883, 1.278, 8.428], [3.071, 6.586, 13.981], [0.444, 3.66, 5.619], [4.423, 2.023, 8.046], [1.805, 4.212, 6.351], [0.62, 0.262, 8.427], [6.042, 3.793, 13.319], [3.784, 10.035, 7.749], [9.432, 7.019, 6.128], [6.34, 7.835, 6.596], [3.052, 9.617, 11.702], [9.966, 4.59, 9.632], [6.933, 6.868, 9.494], [1.307, 5.63, 12.253], [8.34, 2.939, 5.021], [7.462, 1.465, 7.363], [5.91, 10.202, 16.763], [3.671, 0.997, 10.207], [2.312, 5.222, 13.542], [8.386, 4.25, 9.978], [2.615, 4.1, 16.095], [3.541, 6.37, 6.774], [8.438, 3.956, 7.105], [7.75, 0.222, 9.947], [2.795, 9.296, 5.452], [7.429, 3.188, 12.719], [5.598, 9.187, 6.032], [7.796, 9.918, 12.753], [0.24, 7.899, 5.585], [1.414, 9.753, 11.386], [7.737, 3.12, 21.96], [0.461, 0.635, 15.916], [9.908, 3.295, 19.163], [9.06, 4.81, 20.347], [7.737, 10.121, 21.961], [3.898, 1.366, 22.458], [4.128, 1.286, 12.868], [1.233, 6.616, 23.553], [7.781, 1.368, 23.918], [10.265, 6.618, 22.159], [10.264, 3.117, 22.161], [10.247, 8.67, 18.302], [2.528, 4.866, 23.929], [1.234, 3.116, 23.553], [9.134, 8.447, 20.255], [6.41, 5.342, 19.824], [1.374, 9.952, 18.545], [7.78, 4.868, 23.916], [6.488, 3.115, 23.547], [3.58, 8.164, 20.467], [9.151, 4.867, 22.445], [0.537, 5.912, 17.601], [2.897, 3.277, 19.586], [8.062, 6.618, 19.825], [0.087, 1.366, 23.973], [6.032, 6.6, 14.937], [9.05, 6.699, 18.119], [5.341, 1.365, 23.979], [4.12, 4.481, 15.489], [4.894, 3.147, 18.887], [1.234, 10.115, 23.554], [0.086, 4.867, 23.975], [2.487, 6.619, 21.972], [3.571, 0.474, 17.438], [4.521, 2.802, 14.21], [6.579, 8.031, 19.686], [7.829, 10.331, 19.764], [10.263, 10.116, 22.162], [1.0, 7.238, 19.071], [3.481, 1.324, 20.267], [5.012, 10.116, 22.166], [6.487, 6.615, 23.547], [2.528, 1.369, 23.93], [5.34, 8.365, 23.978], [4.972, 6.876, 19.455], [9.151, 1.366, 22.446], [2.585, 2.458, 15.418], [2.486, 3.12, 21.97], [7.738, 6.62, 21.96], [6.622, 3.217, 19.87], [0.28, 7.752, 16.581], [2.528, 8.368, 23.927], [3.9, 8.366, 22.456], [8.751, 9.996, 18.04], [4.328, 6.595, 15.761], [5.34, 4.866, 23.978], [7.78, 8.367, 23.915], [1.447, 4.648, 14.836], [3.009, 9.944, 19.665], [1.73, 1.344, 17.201], [0.086, 8.365, 23.975], [5.012, 3.116, 22.166], [3.635, 5.102, 20.283], [6.488, 10.115, 23.548], [9.151, 8.366, 22.445], [7.058, 1.804, 11.94], [8.996, 1.41, 20.293], [7.902, 3.215, 18.435], [5.012, 6.615, 22.164], [3.898, 4.866, 22.457], [2.486, 10.122, 21.971], [10.13, 4.117, 17.322], [5.045, 6.358, 17.598], [1.901, 3.099, 10.714], [1.845, 6.135, 20.302], [2.627, 3.283, 17.565], [6.036, 7.575, 12.522], [6.373, 1.109, 19.424], [0.392, 2.311, 13.965], [2.388, 5.64, 16.84], [5.381, 1.581, 17.604], [1.442, 8.825, 14.611], [7.258, 4.539, 16.129], [1.023, 2.041, 18.966], [1.113, 4.563, 19.451], [7.795, 0.374, 15.288], [3.823, 8.668, 15.826], [5.737, 2.236, 15.713]]}, "structure_after_r2SCAN": {"cell_angstrom": [10.5, 10.5, 29.0], "elements": "O O O O O O Si O Si Si Si O O O O O Si Si Si O O O O O O Si Si Si O O O Si O O O O Si O O O O Si O O O O Si Si O O Si Si O O Si O O O O O Si Si Si Si O O O Si O O O Si O O Hf O O Hf O Hf O O O Hf O Hf O O O O Hf O Hf Hf Hf Hf O O O O O O Hf O O O Hf O Hf O O O O Hf O O Hf Hf O O O Hf O O Hf O Hf O O O Hf Hf O O O Hf Hf O O O O Hf O O O Ba Mg O Ba O Ba O Mg Ba Ba O O Ba O O", "tags": "1011100110110100010100100110001000010111100100001000111100111110010101012111221222212211122121112112112221111211222212122112211221112212211122211111111111111111", "positions_angstrom": [[8.106, 2.755, 9.49], [5.072, 6.774, 6.319], [5.384, 6.489, 9.924], [8.158, 2.984, 13.924], [1.058, 8.146, 11.764], [7.881, 7.636, 5.982], [1.552, 8.604, 6.324], [7.63, 7.539, 10.696], [4.091, 5.554, 9.694], [4.148, 9.952, 6.157], [7.139, 0.26, 11.499], [3.108, 6.51, 10.686], [2.979, 3.093, 6.226], [2.84, 3.906, 12.87], [3.766, 5.393, 8.049], [9.77, 1.144, 8.414], [4.413, 2.364, 6.458], [4.135, 9.624, 16.766], [8.202, 1.289, 8.817], [4.043, 4.08, 10.214], [1.189, 4.68, 7.808], [5.832, 3.13, 6.15], [0.858, 0.282, 12.316], [2.469, 7.542, 7.189], [9.342, 5.638, 5.261], [1.57, 6.759, 11.095], [4.131, 0.267, 11.575], [9.357, 4.074, 5.707], [6.7, 7.83, 8.173], [0.802, 9.751, 7.188], [0.902, 6.742, 9.641], [0.252, 5.694, 8.669], [4.373, 0.968, 5.609], [9.897, 6.681, 7.668], [2.63, 5.498, 5.726], [7.504, 5.37, 9.126], [3.447, 0.871, 8.611], [3.944, 8.897, 18.195], [0.899, 9.918, 9.796], [5.594, 10.13, 11.343], [8.002, 4.247, 11.556], [7.42, 2.819, 6.43], [1.883, 1.278, 8.428], [2.731, 6.583, 13.808], [0.444, 3.66, 5.619], [4.423, 2.023, 8.046], [1.805, 4.212, 6.351], [0.62, 0.262, 8.427], [5.796, 3.806, 13.135], [3.784, 10.035, 7.749], [9.432, 7.019, 6.128], [6.34, 7.835, 6.596], [3.06, 9.54, 11.576], [9.93, 4.65, 9.648], [6.92, 6.862, 9.483], [1.049, 5.559, 12.079], [8.34, 2.939, 5.021], [7.462, 1.465, 7.363], [5.564, 10.254, 16.543], [3.666, 1.005, 10.192], [2.022, 5.195, 13.389], [8.343, 4.276, 9.954], [2.268, 4.087, 15.889], [3.541, 6.37, 6.774], [8.438, 3.956, 7.105], [7.721, 0.22, 9.921], [2.795, 9.296, 5.452], [7.225, 3.23, 12.631], [5.598, 9.187, 6.032], [7.798, 10.004, 12.723], [0.24, 7.899, 5.585], [1.421, 9.692, 11.324], [7.338, 3.147, 21.69], [0.063, 0.677, 15.68], [9.522, 3.29, 18.938], [8.665, 4.834, 20.082], [7.337, 10.148, 21.69], [3.499, 1.394, 22.187], [4.022, 1.228, 12.836], [0.834, 6.643, 23.282], [7.381, 1.396, 23.647], [9.866, 6.645, 21.888], [9.865, 3.144, 21.89], [9.861, 8.673, 18.049], [2.128, 4.893, 23.658], [0.834, 3.143, 23.282], [8.765, 8.466, 19.981], [6.032, 5.377, 19.568], [1.001, 9.951, 18.252], [7.381, 4.895, 23.645], [6.088, 3.142, 23.276], [3.159, 8.179, 20.2], [8.751, 4.894, 22.174], [0.159, 5.9, 17.361], [2.523, 3.291, 19.355], [7.683, 6.638, 19.564], [-0.312, 1.393, 23.703], [5.705, 6.596, 14.762], [8.65, 6.697, 17.846], [4.942, 1.392, 23.708], [3.78, 4.492, 15.317], [4.506, 3.176, 18.669], [0.834, 10.142, 23.283], [-0.313, 4.894, 23.704], [2.088, 6.646, 21.701], [3.194, 0.481, 17.172], [4.296, 2.834, 14.084], [6.213, 8.076, 19.456], [7.428, 10.334, 19.51], [9.864, 10.143, 21.891], [0.605, 7.248, 18.814], [3.095, 1.336, 20.003], [4.612, 10.143, 21.895], [6.088, 6.642, 23.276], [2.128, 1.396, 23.659], [4.941, 8.392, 23.708], [4.598, 6.923, 19.239], [8.751, 1.394, 22.175], [2.28, 2.446, 15.205], [2.086, 3.148, 21.699], [7.339, 6.647, 21.689], [6.239, 3.254, 19.646], [-0.114, 7.743, 16.335], [2.129, 8.395, 23.656], [3.5, 8.393, 22.185], [8.372, 10.022, 17.786], [3.995, 6.601, 15.569], [4.941, 4.893, 23.707], [7.38, 8.394, 23.644], [1.115, 4.602, 14.627], [2.621, 9.965, 19.405], [1.347, 1.348, 16.968], [-0.313, 8.392, 23.704], [4.612, 3.143, 21.895], [3.247, 5.132, 20.025], [6.088, 10.142, 23.277], [8.752, 8.393, 22.174], [6.945, 1.841, 11.827], [8.608, 1.42, 20.033], [7.51, 3.21, 18.205], [4.612, 6.642, 21.893], [3.499, 4.893, 22.186], [2.086, 10.149, 21.7], [9.741, 4.11, 17.089], [4.661, 6.385, 17.401], [1.94, 3.144, 10.592], [1.472, 6.151, 20.031], [2.217, 3.291, 17.347], [5.884, 7.594, 12.442], [5.995, 1.134, 19.203], [0.106, 2.293, 13.699], [2.008, 5.646, 16.604], [5.015, 1.62, 17.405], [1.114, 8.848, 14.472], [7.05, 4.616, 15.975], [0.628, 2.037, 18.734], [0.717, 4.577, 19.212], [7.607, 0.48, 15.272], [3.509, 8.67, 15.611], [5.472, 2.318, 15.575]]}, "run_times": ["melt and quench of 2 cells with the learned potential PET-MAD, 64 runs (160 atoms): 1,938 to 5,224 s each on 4 vCPUs (AMD EPYC, Intel Xeon).", "r²SCAN relaxation, 127 runs (160 atoms): 118 to 1,087 s each on 16 vCPUs (AMD EPYC, Intel Xeon).", "HSE06 single point, 4 runs (160 atoms): 480 to 941 s each on 16 vCPUs (AMD EPYC, Intel Xeon)."]}